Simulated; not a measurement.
{"material": "P4₂/mnm Ti₂N(111) on P-6m2 WN(10-10)", "family": "joints between two conductors", "design": {"substrate": "WN", "film": "Ti2N", "fit": 1}, "method": "One abrupt interface between two stoichiometric slabs in vacuum, at 0 K, with the film strained to the substrate. Indices are on the axes of each space group's standard setting. Each crystal was relaxed beforehand in r²SCAN+rVV10 in VASP. The learned potential PET-MAD ranked its faces and endings, and with D3 chose the arrangement, and but for magnetic metals and some other magnets set the film's thinning and inner displacements and each slab's far face, which DFT holds as they are. r²SCAN+rVV10 in our DFT code (PAW, 480 eV, dipole correction) relaxed up to 6 Å on each side of the interface, and the same atoms of each slab alone, for up to three pairs of endings. The values are those of the pair with the highest work of separation less the cost of its two cuts, which is the potential's less what the bare slabs gain in DFT.", "check_against_measurements": {"summary": "The works were compared with published values for 30 pairs. The 6 pairs of solid elements, whose values rest on estimated surface energies, were 0.27 J/m² off (root mean square), but the 24 of a metal on a carbide, nitride or boride, mostly measured as liquid drops and then raised by 28% (the median by which the solid metals' calculated surface energies exceed their liquids' measured surface tensions), were 1.3 J/m² too high on average, and their differences hardly beat predicting none (1.15 against 1.26 J/m²). The work functions of 41 faces, nearly all of elements, were 0.31 eV off, and 0.11 eV too low on average. Works between other compounds, and the distance, are unchecked. About a fifth of the library was added after this comparison: most of its magnets, ordered alloys and semimetals, every crystal of over 24 atoms, and those with Pr, Nd or a noble gas.", "properties": {"work of separation": {"bar": "missed, with an error in a change of 1.18 J/m², against a bar of 0.45 and 1.44 for predicting no change", "least_change_taken_as_resolved": "1.45 J/m²"}, "contact potential": {"bar": "missed, with an error in a change of 0.41 eV, against a bar of 0.30 and 0.82 for predicting no change", "least_change_taken_as_resolved": "0.45 eV"}}}, "warnings": ["Nothing tests how far the two crystals would react in time, or whether this interface could be grown. Other faces, endings or oxygen contents can give very different values."], "substrate": {"formula": "WN", "space_group": "P-6m2", "lattice_lengths_A": [2.845, 2.845, 2.888], "face": "(10-10)", "cells_in_the_ending": 1, "outer_planes_before_relaxing": "N, W at 0.8 Å, N at 2.5 Å", "on_the_relaxed_bare_face": "each element's outermost atom lies at a depth of 0.0 Å for N and 0.7 Å for W", "bare_work_function_eV": 5.1}, "film": {"formula": "Ti2N", "space_group": "P4_2/mnm", "lattice_lengths_A": [4.933, 4.933, 3.024], "face": "(111)", "cells_in_the_ending": 1, "outer_planes_before_relaxing": "Ti₃N, Ti at 0.4 Å, N at 1.4 Å, Ti₃N at 2.4 Å", "on_the_relaxed_bare_face": "each element's outermost atom lies at a depth of 0.0 Å for N and 0.1 Å for Ti", "note": "The lattice lengths are the unstrained crystal's, and the bare levels the strained film's.", "bare_work_function_eV": 4.33}, "fit": "2 cells of Ti₂N(111) on 8 of WN(10-10), with [10-1] along [0001], in 65.7 Å² and 152 atoms; the film is strained by +2.7% and −0.7% in the plane and −0.4% along its normal", "values": {"work_of_separation_J_per_m2": 4.24, "shortest_distance_across_A": 1.94, "contact_potential_eV": -0.77}, "standard_errors": {}, "definitions": {"work_of_separation_J_per_m2": "The energy to part the interface into two relaxed slabs, with the film still strained.", "shortest_distance_across_A": "The shortest distance between an atom of the substrate and one of the film.", "contact_potential_eV": "The film's work function less the substrate's, on the bare faces that join."}, "search": ["the learned potential PET-MAD, with D3's dispersion, relaxed 32 placings of 2 pairs of endings, and has a work of separation of 4.29 J/m² for this one", "WN ends, before relaxing and in one cell of its face, in N, W at 0.8 Å, N at 2.5 Å", "Ti₂N ends, before relaxing and in one cell of its face, in Ti₃N, Ti at 0.4 Å, N at 1.4 Å, Ti₃N at 2.4 Å"], "other_endings": ["in the same DFT with Ti₂N ending in N, Ti₃N at 1.1 Å, Ti at 1.4 Å, N at 2.3 Å, which ranks 1.20 J/m² behind: contact potential −1.03 eV and work of separation 3.06 J/m², with a bare work function of 4.06 eV for Ti₂N and Ti–N nearest across (its joined cell's furthest atom, of N, moved 1.61 Å; less sure, for a rearranged joined cell)"], "bonding": "shortest distance across 1.94 Å (Ti–N, the film's atom first); contacts within 1.17 times their covalent radii and 0.7 Å of both atoms' shortest: Ti–N 18.3 per nm² at 1.94–2.30 Å, Ti–W 4.6 per nm² at 2.81–2.85 Å", "structure": {"cell_A": [[0.0, 5.776, 0.0], [-11.38, -2.888, 0.0], [0.0, 0.0, 38.4]], "symbols": "W N W N W N W N W N W N W N W N W N W N W N W N W N W N W N W N W N W N W N W N W N W N W N W N W N W N W N W N W N W N W N W N W N W N W N W N W N W N W N W N N Ti Ti Ti N Ti N Ti Ti Ti N Ti N Ti Ti Ti N Ti N Ti Ti Ti N Ti N Ti Ti Ti N Ti N Ti Ti Ti N Ti N Ti Ti Ti N Ti N Ti Ti Ti N Ti N Ti Ti Ti N Ti N Ti Ti Ti N Ti N Ti Ti Ti N Ti N Ti Ti Ti N Ti", "substrate_atoms": 80, "positions_from_the_learned_potential_A": [[-8.53, -0.0, 6.94], [-7.11, 1.44, 7.65], [-7.11, -0.0, 9.31], [-5.69, 1.45, 10.15], [-8.53, 0.0, 11.79], [-7.11, 1.44, 12.61], [-7.12, -0.0, 14.25], [-5.7, 1.44, 15.04], [-8.55, -0.01, 16.73], [-7.08, 1.44, 17.48], [-8.53, 2.89, 6.94], [-7.11, -1.45, 7.65], [-7.11, 2.89, 9.31], [-5.69, -1.44, 10.15], [-8.53, 2.89, 11.79], [-7.11, -1.44, 12.61], [-7.12, 2.88, 14.25], [-5.7, -1.44, 15.04], [-8.55, 2.88, 16.71], [-7.12, -1.43, 17.53], [-5.69, -0.0, 6.94], [-4.27, 1.44, 7.65], [-4.27, -0.0, 9.31], [-2.85, 1.45, 10.15], [-5.69, -0.0, 11.79], [-4.27, 1.44, 12.61], [-4.27, -0.0, 14.23], [-2.85, 1.44, 15.01], [-5.67, -0.01, 16.73], [-4.25, 1.43, 17.36], [-5.69, 2.89, 6.94], [-4.27, 4.33, 7.65], [-4.27, 2.89, 9.31], [-2.85, 4.33, 10.15], [-5.69, 2.89, 11.79], [-4.27, 4.33, 12.61], [-4.26, 2.89, 14.23], [-2.85, 4.35, 15.01], [-5.68, 2.88, 16.7], [-4.27, 4.3, 17.35], [-2.84, -0.0, 6.94], [-1.42, 1.44, 7.65], [-1.42, -0.0, 9.31], [-0.0, 1.45, 10.15], [-2.84, -0.0, 11.79], [-1.42, 1.44, 12.61], [-1.42, 0.0, 14.23], [-11.36, -1.44, 15.04], [-2.85, -0.02, 16.7], [-1.41, 1.43, 17.32], [-2.84, 2.89, 6.94], [-1.42, 4.33, 7.65], [-1.42, 2.89, 9.31], [-0.0, 4.33, 10.15], [-2.84, 2.89, 11.79], [-1.42, 4.33, 12.61], [-1.43, 2.89, 14.24], [-11.36, 1.45, 15.03], [-2.86, 2.87, 16.62], [-1.42, 4.32, 17.27], [-11.38, 2.89, 6.94], [-9.96, -1.45, 7.65], [-9.96, 2.89, 9.31], [-8.54, -1.44, 10.15], [-11.38, 2.89, 11.79], [-9.96, -1.44, 12.61], [-9.96, 2.89, 14.24], [-8.54, -1.44, 15.06], [-11.37, 2.87, 16.7], [-9.98, -1.46, 17.6], [-11.38, -0.0, 6.94], [-9.96, 1.44, 7.65], [-9.96, -0.0, 9.31], [-8.54, 1.45, 10.15], [-11.38, -0.0, 11.79], [-9.96, 1.44, 12.61], [-9.96, 0.0, 14.24], [-8.54, 1.44, 15.06], [-11.37, -0.02, 16.71], [-9.99, 1.42, 17.51], [-6.62, 3.78, 31.46], [-10.06, -0.7, 30.68], [-10.65, 2.11, 30.5], [-7.2, -0.4, 30.56], [-8.9, 0.87, 30.75], [-7.7, 2.52, 30.46], [-5.45, -0.49, 29.48], [-8.92, 0.83, 28.56], [-9.38, -2.03, 28.34], [-5.97, 1.24, 28.41], [-7.68, 2.49, 28.39], [-6.46, 4.12, 28.1], [-9.94, -0.35, 27.21], [-7.72, 2.4, 26.3], [-8.2, -0.48, 26.06], [-10.47, 1.34, 26.11], [-6.49, 4.04, 26.09], [-5.26, -0.1, 25.87], [-8.73, 1.2, 24.95], [-6.5, 3.95, 24.03], [-6.96, 1.09, 23.83], [-9.26, 2.89, 23.85], [-5.28, -0.18, 23.81], [-9.73, -0.01, 23.61], [-7.5, 2.78, 22.71], [-5.37, -0.22, 21.74], [-5.74, 2.67, 21.57], [-8.08, -1.38, 21.52], [-9.78, -0.1, 21.51], [-8.5, 1.47, 21.48], [-6.27, -1.48, 20.37], [-9.89, -0.01, 19.33], [-10.04, 2.77, 19.23], [-7.06, 0.07, 19.19], [-8.49, 1.49, 19.62], [-7.15, 2.89, 19.11], [-0.93, 5.22, 31.46], [-4.37, 0.75, 30.68], [-4.96, 3.56, 30.5], [-1.51, 1.04, 30.56], [-3.21, 2.32, 30.75], [-2.01, 3.97, 30.46], [-11.14, -1.94, 29.48], [-3.23, 2.28, 28.56], [-3.69, -0.59, 28.34], [-0.28, 2.69, 28.41], [-1.99, 3.94, 28.39], [-0.77, 5.57, 28.1], [-4.25, 1.09, 27.21], [-2.03, 3.85, 26.3], [-2.51, 0.97, 26.06], [-4.78, 2.78, 26.11], [-0.8, 5.48, 26.09], [-10.95, -1.54, 25.87], [-3.04, 2.65, 24.95], [-0.81, 5.4, 24.03], [-1.29, 2.52, 23.81], [-3.58, 4.32, 23.83], [-10.97, -1.63, 23.81], [-4.03, 1.43, 23.59], [-1.82, 4.2, 22.7], [-11.0, -1.7, 21.74], [-0.04, 4.1, 21.6], [-2.4, 0.05, 21.53], [-4.09, 1.36, 21.51], [-2.78, 2.93, 21.38], [-0.54, -0.04, 20.42], [-4.23, 1.42, 19.39], [-4.42, 4.23, 19.33], [-1.25, 1.51, 19.28], [-2.79, 2.89, 19.35], [-1.36, 4.32, 19.21]], "relaxed_positions_A": [[-8.53, -0.0, 6.94], [-7.11, 1.44, 7.65], [-7.11, -0.0, 9.31], [-5.69, 1.45, 10.15], [-8.53, 0.0, 11.79], [-7.11, 1.44, 12.61], [-7.13, -0.01, 14.28], [-5.7, 1.43, 15.04], [-8.55, -0.01, 16.74], [-7.06, 1.45, 17.53], [-8.53, 2.89, 6.94], [-7.11, -1.45, 7.65], [-7.11, 2.89, 9.31], [-5.69, -1.44, 10.15], [-8.53, 2.89, 11.79], [-7.11, -1.44, 12.61], [-7.12, 2.88, 14.24], [-5.71, -1.44, 15.05], [-8.55, 2.89, 16.71], [-7.13, -1.42, 17.57], [-5.69, -0.0, 6.94], [-4.27, 1.44, 7.65], [-4.27, -0.0, 9.31], [-2.85, 1.45, 10.15], [-5.69, 0.0, 11.79], [-4.27, 1.44, 12.61], [-4.29, 0.01, 14.21], [-2.84, 1.36, 15.02], [-5.66, 0.0, 16.74], [-4.25, 1.44, 17.4], [-5.69, 2.89, 6.94], [-4.27, 4.33, 7.65], [-4.27, 2.89, 9.31], [-2.85, 4.33, 10.15], [-5.69, 2.89, 11.79], [-4.27, 4.33, 12.61], [-4.2, 2.9, 14.28], [-2.86, 4.45, 15.0], [-5.69, 2.9, 16.71], [-4.27, 4.32, 17.39], [-2.84, -0.0, 6.94], [-1.42, 1.44, 7.65], [-1.42, -0.0, 9.31], [-0.0, 1.45, 10.15], [-2.84, 0.0, 11.79], [-1.42, 1.44, 12.61], [-1.4, 0.0, 14.22], [-11.36, -1.44, 15.05], [-2.85, -0.01, 16.71], [-1.42, 1.44, 17.37], [-2.84, 2.89, 6.94], [-1.42, 4.33, 7.65], [-1.42, 2.89, 9.31], [-0.0, 4.33, 10.15], [-2.84, 2.89, 11.79], [-1.42, 4.33, 12.61], [-1.49, 2.89, 14.29], [-11.36, 1.44, 15.04], [-2.86, 2.87, 16.57], [-1.44, 4.32, 17.29], [-11.38, 2.89, 6.94], [-9.96, -1.45, 7.65], [-9.96, 2.89, 9.31], [-8.54, -1.44, 10.15], [-11.38, 2.89, 11.79], [-9.96, -1.44, 12.61], [-9.94, 2.89, 14.27], [-8.54, -1.44, 15.08], [-11.39, 2.88, 16.71], [-9.96, -1.45, 17.65], [-11.38, -0.0, 6.94], [-9.96, 1.44, 7.65], [-9.96, -0.0, 9.31], [-8.54, 1.45, 10.15], [-11.38, 0.0, 11.79], [-9.96, 1.44, 12.61], [-9.95, 0.01, 14.23], [-8.54, 1.43, 15.08], [-11.37, -0.02, 16.73], [-9.99, 1.42, 17.57], [-6.6, 3.77, 31.51], [-10.04, -0.7, 30.73], [-10.63, 2.11, 30.56], [-7.18, -0.41, 30.61], [-8.88, 0.87, 30.8], [-7.68, 2.52, 30.51], [-5.44, -0.5, 29.53], [-8.9, 0.82, 28.61], [-9.36, -2.04, 28.39], [-5.95, 1.24, 28.46], [-7.66, 2.48, 28.44], [-6.44, 4.11, 28.15], [-9.92, -0.36, 27.26], [-7.7, 2.4, 26.35], [-8.18, -0.48, 26.11], [-10.45, 1.33, 26.16], [-6.47, 4.03, 26.14], [-5.24, -0.11, 25.92], [-8.71, 1.2, 25.0], [-6.48, 3.94, 24.08], [-6.95, 1.08, 23.88], [-9.24, 2.88, 23.91], [-5.26, -0.19, 23.84], [-9.7, -0.02, 23.66], [-7.48, 2.77, 22.75], [-5.33, -0.22, 21.76], [-5.71, 2.65, 21.6], [-8.05, -1.38, 21.56], [-9.75, -0.11, 21.56], [-8.47, 1.46, 21.51], [-6.25, -1.48, 20.4], [-9.87, -0.02, 19.36], [-10.03, 2.79, 19.27], [-7.05, 0.08, 19.23], [-8.49, 1.5, 19.64], [-7.13, 2.92, 19.14], [-0.91, 5.21, 31.51], [-4.35, 0.74, 30.73], [-4.94, 3.55, 30.56], [-1.49, 1.04, 30.61], [-3.19, 2.31, 30.8], [-1.99, 3.96, 30.51], [-11.13, -1.95, 29.53], [-3.21, 2.27, 28.61], [-3.67, -0.59, 28.39], [-0.26, 2.68, 28.46], [-1.97, 3.93, 28.44], [-0.75, 5.56, 28.15], [-4.23, 1.09, 27.26], [-2.01, 3.84, 26.35], [-2.49, 0.96, 26.11], [-4.76, 2.77, 26.16], [-0.78, 5.48, 26.14], [-10.93, -1.55, 25.92], [-3.02, 2.64, 25.0], [-0.79, 5.39, 24.08], [-1.27, 2.52, 23.86], [-3.56, 4.31, 23.88], [-10.95, -1.63, 23.85], [-4.02, 1.43, 23.65], [-1.79, 4.19, 22.74], [-10.98, -1.7, 21.79], [-0.01, 4.1, 21.61], [-2.36, 0.07, 21.61], [-4.06, 1.36, 21.58], [-2.76, 2.94, 21.43], [-0.56, -0.02, 20.46], [-4.13, 1.37, 19.45], [-4.42, 4.21, 19.36], [-1.19, 1.57, 19.34], [-2.78, 2.91, 19.4], [-1.41, 4.4, 19.23]], "largest_force_eV_per_A": 0.074}, "run_times": ["structure search with the learned potential PET-MAD and D3 (152 atoms): 307 s on 16 vCPUs (AMD EPYC).", "r²SCAN+rVV10 relaxation of a slab in our DFT code, 5 runs (72 to 152 atoms): 170 to 1,295 s each on 16 vCPUs (Intel Xeon).", "r²SCAN+rVV10 single point of a slab in our DFT code, 2 runs (152 atoms): 156 to 169 s each on 60 vCPUs (AMD EPYC).", "r²SCAN+rVV10 single point of a slab in our DFT code, 3 runs (72 to 80 atoms): 104 to 160 s each on 16 vCPUs (Intel Xeon)."]}